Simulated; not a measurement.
{"formula": "Y5Ge3", "space_group": "P6_3/mcm", "property": "a calculation that gave no result", "of": {"calculation": "a core-hole calculation", "settings": {"element": "Ge", "functional": "hse06"}}, "method": {"name": "a core-hole calculation in HSE06, for the crystal as relaxed in r²SCAN", "program": "dft"}, "structure": {"cell": {"a": 8.497, "c": 6.441}, "sites": [["Y", "4d", "1/3", "2/3", 0], ["Y", "6g", 0.2429, 0, 0.25], ["Ge", "6g", 0.607, 0, 0.25]], "relaxed_in": "r²SCAN", "starting_structure": "a calculated one from the Materials Project"}, "ground_state": {"method": "r²SCAN", "program": "dft", "energy_above_hull_meV_per_atom": 0, "magnetic_order": "none"}, "notes_on_the_results": {"notes": ["The DFT code gave no binding energy, since with the hole the supercell's moments or occupations changed by more than it allows for a hole."]}, "run_times": {"this_calculation": ["HSE06 single point (16 atoms, 64 k-points): 41 s on 16 vCPUs (AMD EPYC).", "HSE06 ΔSCF core-level binding energy from a ground state and a spin-polarised core-hole run, with its final state rejected (64 atoms, 16 k-points): 4.5 h on 32 vCPUs (Intel Xeon).", "Together these used 143 vCPU-hours."]}}